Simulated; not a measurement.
{"formula": "C14H12ClCoN11", "space_group": "P2_1", "property": "electric field gradients and quadrupole couplings", "method": {"name": "r²SCAN+rVV10", "program": "dft", "known_error": "In our tests on 74 crystals, none a known magnet or with a U, 83 quadrupole couplings lay typically 10% from the measured ones, but small ones can be far off, and in four salts with nearly degenerate d orbitals Fe's Mössbauer splittings were mostly 1.6 to 3 times too large."}, "notes": ["The gradients are for atoms at rest. Vzz is the tensor's principal value of largest size. A coupling is the size of eQVzz/h, for the isotope's tabulated quadrupole moment Q (Stone, IAEA, INDC(NDS)-0833, 2021). A site's number counts its element's sites in the structure's order.", "The gradients are those of the magnetic state, whose order, uneven filling of the orbitals or slight distortion can give a site a gradient or an asymmetry that the structure's symmetry forbids. Where it makes a site's atoms differ, the largest is given. An NQR line leaves out the hyperfine field of that order, which would split it.", "Our tests had no ²H, and no ¹⁴N in a molecule. Where water or a CH₃, NH₃ or NH₄ group turns, a measured coupling is an average, and can be far smaller.", "The remaining notes are on the crystal's structure and ground state.", "Without a U, the gap in r²SCAN+rVV10 of a compound with moments on an open d shell can be several times too narrow.", "r²SCAN+rVV10 can choose the wrong magnetic order, or give one to a crystal that really has none."], "caution": "Some of these results are doubtful; see the notes after them.", "structure": {"cell": {"a": 7.885, "b": 13.644, "c": 8.059, "beta": 111.52}, "sites": [["Co", "2a", 0.1533, -0.0003, 0.1031], ["C", "2a", 0.0027, 0.5298, 0.6264], ["C", "2a", 0.0836, 0.8568, 0.7517], ["C", "2a", 0.0976, 0.6677, 0.1513], ["C", "2a", 0.1248, 0.1413, 0.5767], ["C", "2a", 0.1158, 0.4556, 0.7382], ["C", "2a", 0.1777, 0.8442, 0.6398], ["C", "2a", 0.2182, 0.1338, 0.4632], ["C", "2a", 0.2055, 0.354, 0.9583], ["C", "2a", 0.2647, 0.8054, 0.2582], ["C", "2a", 0.3087, 0.9583, 0.8361], ["C", "2a", 0.3231, 0.3452, 0.869], ["C", "2a", 0.3629, 0.6406, 0.9256], ["C", "2a", 0.4238, 0.0327, 0.9455], ["C", "2a", 0.4825, 0.6362, 0.8377], ["N", "2a", 0.0056, 0.6119, 0.0474], ["N", "2a", 0.0149, 0.5747, 0.4823], ["N", "2a", 0.0767, 0.4235, 0.8763], ["N", "2a", 0.1378, 0.064, 0.3367], ["N", "2a", 0.1661, 0.9282, 0.8737], ["N", "2a", 0.1978, 0.7225, 0.2808], ["N", "2a", 0.2644, 0.4102, 0.73], ["N", "2a", 0.3282, 0.8827, 0.2538], ["N", "2a", 0.3199, 0.9094, 0.6951], ["N", "2a", 0.3851, 0.0686, 0.0812], ["N", "2a", 0.4248, 0.5745, 0.063], ["H", "2a", 0.0393, 0.3205, 0.2526], ["H", "2a", 0.1103, 0.5578, 0.4276], ["H", "2a", 0.147, 0.1862, 0.6928], ["H", "2a", 0.1554, 0.7955, 0.5286], ["H", "2a", 0.209, 0.316, 0.0767], ["H", "2a", 0.2404, 0.6826, 0.8997], ["H", "2a", 0.3389, 0.1727, 0.4681], ["H", "2a", 0.3238, 0.4242, 0.6381], ["H", "2a", 0.3665, 0.5553, 0.1535], ["H", "2a", 0.4168, 0.9221, 0.6399], ["H", "2a", 0.4428, 0.3008, 0.8937], ["H", "2a", 0.4776, 0.6758, 0.7203], ["Cl", "2a", 0.3388, 0.4804, 0.3859]], "relaxed_in": "r²SCAN+rVV10", "starting_structure": "a measured one from the Crystallography Open Database"}, "values": {"sites": {"Co": {"Vzz_1e21_V_per_m2": -12.9, "asymmetry": 0.76, "isotope": "59Co", "quadrupole_coupling_size_MHz": 131, "highest_NQR_line_MHz": 26.5}, "C1": {"Vzz_1e21_V_per_m2": -1.13, "asymmetry": 0.54}, "C2": {"Vzz_1e21_V_per_m2": -1.99, "asymmetry": 0.16}, "C3": {"Vzz_1e21_V_per_m2": -2.56, "asymmetry": 0.22}, "C4": {"Vzz_1e21_V_per_m2": -2.43, "asymmetry": 0.47}, "C5": {"Vzz_1e21_V_per_m2": -1.13, "asymmetry": 0.51}, "C6": {"Vzz_1e21_V_per_m2": -2.48, "asymmetry": 0.43}, "C7": {"Vzz_1e21_V_per_m2": -1.89, "asymmetry": 0.12}, "C8": {"Vzz_1e21_V_per_m2": -1.98, "asymmetry": 0.15}, "C9": {"Vzz_1e21_V_per_m2": -2.77, "asymmetry": 0.25}, "C10": {"Vzz_1e21_V_per_m2": -1.12, "asymmetry": 0.56}, "C11": {"Vzz_1e21_V_per_m2": -2.45, "asymmetry": 0.41}, "C12": {"Vzz_1e21_V_per_m2": -2.45, "asymmetry": 0.47}, "C13": {"Vzz_1e21_V_per_m2": -1.14, "asymmetry": 0.51}, "C14": {"Vzz_1e21_V_per_m2": -1.87, "asymmetry": 0.14}, "N1": {"Vzz_1e21_V_per_m2": -2.8, "asymmetry": 0.87, "isotope": "14N", "quadrupole_coupling_size_MHz": 1.39, "highest_NQR_line_MHz": 1.34}, "N2": {"Vzz_1e21_V_per_m2": -4.43, "asymmetry": 0.49, "isotope": "14N", "quadrupole_coupling_size_MHz": 2.19, "highest_NQR_line_MHz": 1.91}, "N3": {"Vzz_1e21_V_per_m2": -5.56, "asymmetry": 0.45, "isotope": "14N", "quadrupole_coupling_size_MHz": 2.75, "highest_NQR_line_MHz": 2.37}, "N4": {"Vzz_1e21_V_per_m2": -5.56, "asymmetry": 0.45, "isotope": "14N", "quadrupole_coupling_size_MHz": 2.75, "highest_NQR_line_MHz": 2.37}, "N5": {"Vzz_1e21_V_per_m2": -5.57, "asymmetry": 0.42, "isotope": "14N", "quadrupole_coupling_size_MHz": 2.75, "highest_NQR_line_MHz": 2.36}, "N6": {"Vzz_1e21_V_per_m2": 7.88, "asymmetry": 0.37, "isotope": "14N", "quadrupole_coupling_size_MHz": 3.89, "highest_NQR_line_MHz": 3.28}, "N7": {"Vzz_1e21_V_per_m2": -4.2, "asymmetry": 0.57, "isotope": "14N", "quadrupole_coupling_size_MHz": 2.08, "highest_NQR_line_MHz": 1.86}, "N8": {"Vzz_1e21_V_per_m2": -3.75, "asymmetry": 0.63, "isotope": "14N", "quadrupole_coupling_size_MHz": 1.85, "highest_NQR_line_MHz": 1.68}, "N9": {"Vzz_1e21_V_per_m2": -4.26, "asymmetry": 0.57, "isotope": "14N", "quadrupole_coupling_size_MHz": 2.11, "highest_NQR_line_MHz": 1.88}, "N10": {"Vzz_1e21_V_per_m2": -5.65, "asymmetry": 0.42, "isotope": "14N", "quadrupole_coupling_size_MHz": 2.79, "highest_NQR_line_MHz": 2.39}, "N11": {"Vzz_1e21_V_per_m2": -4.35, "asymmetry": 0.51, "isotope": "14N", "quadrupole_coupling_size_MHz": 2.15, "highest_NQR_line_MHz": 1.89}, "H1": {"Vzz_1e21_V_per_m2": 3.01, "asymmetry": 0.09, "isotope": "2H", "quadrupole_coupling_size_MHz": 0.208, "highest_NQR_line_MHz": 0.161}, "H2": {"Vzz_1e21_V_per_m2": 2.92, "asymmetry": 0.17, "isotope": "2H", "quadrupole_coupling_size_MHz": 0.202, "highest_NQR_line_MHz": 0.16}, "H3": {"Vzz_1e21_V_per_m2": 2.93, "asymmetry": 0.1, "isotope": "2H", "quadrupole_coupling_size_MHz": 0.203, "highest_NQR_line_MHz": 0.157}, "H4": {"Vzz_1e21_V_per_m2": 2.9, "asymmetry": 0.1, "isotope": "2H", "quadrupole_coupling_size_MHz": 0.2, "highest_NQR_line_MHz": 0.155}, "H5": {"Vzz_1e21_V_per_m2": 3.01, "asymmetry": 0.1, "isotope": "2H", "quadrupole_coupling_size_MHz": 0.208, "highest_NQR_line_MHz": 0.161}, "H6": {"Vzz_1e21_V_per_m2": 2.97, "asymmetry": 0.09, "isotope": "2H", "quadrupole_coupling_size_MHz": 0.205, "highest_NQR_line_MHz": 0.158}, "H7": {"Vzz_1e21_V_per_m2": 3.0, "asymmetry": 0.09, "isotope": "2H", "quadrupole_coupling_size_MHz": 0.207, "highest_NQR_line_MHz": 0.16}, "H8": {"Vzz_1e21_V_per_m2": 2.91, "asymmetry": 0.15, "isotope": "2H", "quadrupole_coupling_size_MHz": 0.201, "highest_NQR_line_MHz": 0.158}, "H9": {"Vzz_1e21_V_per_m2": 2.9, "asymmetry": 0.16, "isotope": "2H", "quadrupole_coupling_size_MHz": 0.201, "highest_NQR_line_MHz": 0.158}, "H10": {"Vzz_1e21_V_per_m2": 2.83, "asymmetry": 0.16, "isotope": "2H", "quadrupole_coupling_size_MHz": 0.196, "highest_NQR_line_MHz": 0.155}, "H11": {"Vzz_1e21_V_per_m2": 2.98, "asymmetry": 0.08, "isotope": "2H", "quadrupole_coupling_size_MHz": 0.206, "highest_NQR_line_MHz": 0.158}, "H12": {"Vzz_1e21_V_per_m2": 3.0, "asymmetry": 0.09, "isotope": "2H", "quadrupole_coupling_size_MHz": 0.208, "highest_NQR_line_MHz": 0.16}, "Cl": {"Vzz_1e21_V_per_m2": -3.94, "asymmetry": 0.63, "Vzz_axis": "at 78° to the line to its nearest atom, an H", "isotope": "35Cl", "quadrupole_coupling_size_MHz": 7.78, "highest_NQR_line_MHz": 4.14}}}, "ground_state": {"method": "r²SCAN+rVV10", "program": "dft", "energy_above_hull_meV_per_atom": 184, "magnetic_order": "antiferromagnetic"}, "notes_on_the_results": {"notes": ["By Löwdin's projections, Cl's p orbital along the axis of Vzz holds 1.96 electrons, and the two across it 1.87 each on average. These counts move charge from anions to cations, so they compare only between sites with like neighbours, and to about 0.03 electron. In our tests an imbalance of under 0.2 electron followed the gradient poorly.", "Where the asymmetry is near 1, Vzz's sign and axis say little.", "The remaining notes are on the crystal's structure and ground state.", "The spins lie 7.2 Å or more apart and hardly couple, so they would be paramagnetic at all but the lowest temperatures."]}, "run_times": {"this_property": ["r²SCAN+rVV10 single point with electric field gradients (78 atoms, 48 k-points, spin-polarised): 5.0 min on 16 vCPUs (AMD EPYC).", "r²SCAN+rVV10 single point (78 atoms, 48 k-points, spin-polarised): 6.2 min on 16 vCPUs (AMD EPYC).", "Together these used 3.0 vCPU-hours."]}}